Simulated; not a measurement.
{"formula": "Cu2CdGeSe2S2", "space_group": "C2", "property": "point defect", "of": {"defect": "N on Se's site"}, "method": {"name": "HSE06 supercell at one k-point, with the atoms held where r²SCAN left them after a search in PBEsol, and corrected for its size", "program": "VASP 6.6.1, with our DFT code for the band gap and the permittivities, our DFT code for the step to the valence-band top, and pydefect 0.10.1 for the correction", "known_error": "Only two deep acceptors' levels were checked, which were 0.06 and 0.13 eV deeper than measured. Any check of this hybrid's levels against measurement, here or in the notes, used r²SCAN's step from the supercell's highest filled level to the valence-band top. None was repeated with the hybrid's own step, which is used here. That step is calculated in our DFT code, and is taken to be the same in VASP."}, "notes": ["Charges from +1 to −1 were calculated, in a supercell of 48 atoms whose images lie 10.4 Å apart. There, at one mean-value k-point, away from Γ, VASP relaxed eight defect structures with PBEsol, and then, with r²SCAN, the best at each charge that the defect held. A relaxation stops, often at its first step in the second functional, once it is predicted to gain under 4 meV more in the first or 8 meV in the second, and that gain is counted. One that runs out of steps may have up to 50 meV left. The size correction (after Kumagai and Oba) uses a static permittivity of 11.2 to 11.5 by axis, from our DFT code's perturbation theory with r²SCAN. That functional gives this crystal a direct gap of only 0.44 eV, so the permittivity is a rough one, from a coarse k-mesh that avoids the points of high symmetry.", "Only the nearest neighbours are listed, so longer bonds may be left out.", "The remaining notes are on the crystal's structure and ground state.", "r²SCAN puts Cu's and Ag's filled d levels too high, so such a compound's gap is typically 0.6 to 1.1 eV too narrow, and can close."], "caution": "Some of these results are doubtful; see the notes after them.", "values": {"host_band_gap_eV": 1.2, "stable_charges": [0, -1], "transition_levels": [{"charges": "0/-1", "above_valence_band_eV": null, "below_conduction_band_eV": null}]}, "structure": {"cell": {"a": 12.092, "b": 5.626, "c": 5.64, "beta": 117.02}, "sites": [["Cu", "4c", 0.2505, 0, 0.2798], ["Cd", "2a", 0, 0.4955, 0], ["Ge", "2b", 0, 0.015, 0.5], ["Se", "4c", 0.1381, 0.7775, 0.8663], ["S", "4c", 0.1313, 0.2344, 0.4021]], "relaxed_in": "r²SCAN", "starting_structure": "a calculated one from the Open Quantum Materials Database"}, "ground_state": {"method": "r²SCAN", "program": "our DFT code", "energy_above_hull_meV_per_atom": 12, "magnetic_order": "none"}, "notes_on_the_results": {"notes": ["VASP then ran HSE06 on two of the defect's structures and on the perfect cell, with the atoms held. Those are the states that were stable in r²SCAN or might become so, and the hybrid hasn't tested any other charge. The valence-band top is the perfect cell's highest level, moved by HSE06's own step from its k-point to the true top, and the gap of 1.2 eV is HSE06's by our DFT code. The step from the perfect cell's highest filled level to the valence-band top is 0.22 eV, by two HSE06 runs in our DFT code on r²SCAN's structures: the perfect supercell at its one k-point, and the crystal's own cell on a k-mesh. Having only one k-point shifts that level, usually downwards through the exact exchange, and counting the step from it cancels that error.", "A carrier is widely spread in the hybrid. In so small a cell its exchange with itself and the size correction then make its level too deep, so that isn't settled. In our tests such acceptors came out 0.15 to 0.35 eV deeper than measured.", "As the Fermi level rises through the gap, the defect's charge goes from 0 to −1. (0/−1) isn't settled, and came out 0.19 eV above the valence-band top and 1.01 eV below the conduction-band bottom. No positive state was found to be stable in the gap.", "Counting from the valence-band top, the study from r²SCAN's energies, in the same gap, has (0/−1) shallow, about 0.052 eV from the valence-band top by a hydrogen-like model.", "At a charge of −1, it has 1 Ge at 1.84 Å, 2 Cu at 1.98 Å and 1 Cd at 2.23 Å, where Se had 1 Ge at 2.39 Å, 2 Cu at 2.44 Å and 1 Cd at 2.65 Å. At a charge of 0, with one unpaired electron and 51% of the atoms' spin on two Cu and one N, it has 1 Ge at 1.85 Å, 2 Cu at 1.97 Å and 1 Cd at 2.25 Å, where Se had 1 Ge at 2.39 Å, 2 Cu at 2.44 Å and 1 Cd at 2.65 Å.", "At a charge of 0 a carrier has a wide orbital, which in so small a cell gains up to 0.13 eV too much by exchange with itself, so it may be bound that much less."]}, "run_times": {"this_property": ["Our DFT code, r²SCAN single point (8 atoms, 60 k-points): 11 s on 4 vCPUs (Intel Xeon 6975P-C).", "Our DFT code, HSE06 single point with band energies (8 atoms, 5×5×5 k-mesh, bands at 2 k-points): 2.0 min on 16 vCPUs (AMD EPYC).", "Our DFT code, r²SCAN single point with band energies (8 atoms, 5×5×5 k-mesh, bands at 4 k-points): 14 s on 4 vCPUs (AMD EPYC).", "Our DFT code, r²SCAN DFPT permittivity and Born charges with their ground state (8 atoms, 48 k-points): 1.8 min on 16 vCPUs (AMD EPYC).", "Our DFT code, r²SCAN DFPT Γ-point phonons with their ground state (8 atoms, 48 k-points): 12 min on 16 vCPUs (AMD EPYC).", "pydefect, finite-size charge corrections, 8 runs: 2 s each on 4 vCPUs, summing to 16 s.", "Our DFT code, HSE06 single point of the perfect supercell for the step to the valence-band top (48 atoms, 1 k-point): 36 s on 16 vCPUs (Intel Xeon).", "Our DFT code, HSE06 single point with band edges for the step to the valence-band top (8 atoms, 125 k-points): 17 s on 16 vCPUs (Intel Xeon).", "Its runs, timed or not, include those on the perfect crystal, and the semilocal search for the defect's structures."]}}